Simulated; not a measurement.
{"formula": "La16Ni8O33", "space_group": "I-4", "property": "surface energy and work function", "of": {"face": "(1 0 1)", "terminations": ["Ni4O4, with O at 0.48 Å and O at 0.65 Å beneath it as cut", "O, with 3 O at 0.21 Å, O at 0.42 Å and La at 0.73 Å beneath it as cut"]}, "method": {"name": "r²SCAN on a slab", "program": "dft", "known_error": "In our r²SCAN tests on four faces of Fe and Ni, work functions were 0.25 to 1.0 eV too low, and Fe's mean surface energy matched measurement; other magnets' are untested."}, "notes": ["The slab was started in the crystal's magnetic order, and no other was tried at the face.", "The surface stress is rough: in our test on one face of a metal, it went from 0.8 to 1.9 N/m with the mesh and the thickness.", "The moments are sizes, for each element's outermost atoms, however deep those lie. Each is within a sphere whose radius is about 0.4 of its atom's shortest bond, so a change in that bond at the face changes the value by that alone.", "The cut breaks 24.5 La–O (2.33 to 3.19 Å) and 7.8 Ni–O (1.96 to 2.26 Å) bonds per nm², for the two new faces together.", "The slab's two sides differ, so its energy and stress are their means, and any pair of numbers is in the order of the terminations.", "The slab's atoms weren't shaken in DFT, so any distortion that orders the orbitals at the face may have been missed. In our tests with a U on six faces whose ions have a choice of orbitals, shaking lowered two surface energies, by 12 and 23%.", "The slab is bare and stoichiometric. A learned potential (PET-OMat) chose its cut and starting positions, from which r²SCAN relaxed it, with its middle held. A reconstruction may have been missed, and no other thickness was tried.", "The remaining notes are on the crystal's structure and ground state.", "Without a U, r²SCAN can turn an insulating oxide or halide with moments into a metal.", "r²SCAN can give a metal moments that are too large, or that the real one lacks, and can choose the wrong order."], "caution": "Some of these results are doubtful; see the notes after them.", "structure": {"cell": {"a": 7.75, "c": 25.203}, "sites": [["La", "8g", 0.0018, 0.2559, 0.4443], ["La", "8g", 0.0073, 0.2447, 0.306], ["La", "8g", 0.0044, 0.2491, 0.8069], ["La", "8g", 0.01, 0.7551, 0.9466], ["Ni", "8g", 0.0005, 0.7471, 0.1258], ["Ni", "8g", 0.0011, 0.2509, 0.6237], ["O", "2a", 0, 0, 0], ["O", "4e", 0, 0, 0.1204], ["O", "4e", 0, 0, 0.3723], ["O", "4f", 0, 0.5, 0.1374], ["O", "4f", 0, 0.5, 0.6267], ["O", "8g", 0.0143, 0.3068, 0.0417], ["O", "8g", 0.025, 0.2476, 0.5384], ["O", "8g", 0.0237, 0.748, 0.7131], ["O", "8g", 0.0223, 0.7661, 0.2134], ["O", "8g", 0.2461, 0.2539, 0.8801], ["O", "8g", 0.2526, 0.2501, 0.1309]], "relaxed_in": "r²SCAN", "starting_structure": "a calculated one from the Materials Project", "slab": {"atoms": 114, "thickness_A": 14.8, "surface_cell": {"a": 7.75, "b": 13.74, "gamma": 73.6}}}, "values": {"mean_surface_energy_J_per_m2": 1.08, "work_function_eV": [4.04, 4.12], "mean_tensile_surface_stress_averaged_over_directions_N_per_m": 0.7, "outer_atoms_move_out_from_slab_middle_A": [{"O": {"least": -0.11, "greatest": 0.01}, "Ni": -0.1}, {"O": -0.98}], "moment_within_spheres_of_topmost_atoms_μB": [{"Ni": 1.5}, {"Ni": {"least": 0.99, "greatest": 1.39}}], "their_moment_within_spheres_in_the_crystal_μB": [{"Ni": 1.47}, {"Ni": 1.32}]}, "ground_state": {"method": "r²SCAN", "program": "dft", "energy_above_hull_meV_per_atom": 10, "magnetic_order": "ferrimagnetic", "kind_of_order_is_decided_in_this_method": false}, "notes_on_the_results": {"notes": ["Relaxing forms new La–O bonds of 2.32 Å in place of severed ones.", "It moves O atoms by up to 1.2 Å, so the values are of a face that has rearranged, and may no longer end as it was cut.", "In r²SCAN+U (U = 2.4 eV on Ni) the crystal is a metal. Here it's relaxed and cut without the U, which our slabs keep only for closed shells, or for magnets with a clear gap. The slab's d or f electrons may still have settled in other orbitals than the crystal's, which isn't checked directly.", "Another cut of this face gives 1.05 J/m², as the mean of its two sides.", "The remaining notes are on the crystal's structure and ground state.", "Its opposed Ni moments are equal, as in an antiferromagnet, and it counts as ferrimagnetic only because the cell that was calculated lacks the symmetry that relates their sites in the structure that is given.", "In its magnetic order, a distortion shifts atoms by up to 0.03 Å, which is averaged out in the structure that is given."]}, "run_times": {"this_property": ["The learned potential PET-OMat, first guess at the structure, which DFT may not use (57 atoms): 17 s on 4 vCPUs (AMD EPYC).", "The learned potential PET-OMat, screening and relaxations of candidate slabs, 5 runs: from 14 s (at most 96 atoms) to 8.4 min (at most 200 atoms, 9 faces) on 16 vCPUs, summing to 15 min.", "r²SCAN relaxation in a fixed cell, 4 runs (spin-polarised, cell with vacuum): from 10 min (57 atoms, 25 k-points, 12 steps) to 23 min (114 atoms, 15 k-points, 7 steps) on 16 vCPUs (Intel Xeon), summing to 67 min.", "r²SCAN relaxation in a fixed cell, 2 runs (114 atoms, 15 k-points, spin-polarised, cell with vacuum): 7.1 min (7 steps) and 18 min (9 steps) on 32 vCPUs.", "r²SCAN single point, 6 runs (spin-polarised): from 5.4 min (57 atoms, 336 k-points) to 17 min (114 atoms, 28 k-points, cell with vacuum) on 32 vCPUs, summing to 66 min.", "r²SCAN single point (57 atoms, 252 k-points, spin-polarised): 20 s on one H100 GPU.", "r²SCAN single point, 2 runs (57 atoms, 49 k-points, spin-polarised, cell with vacuum): 8.8 to 9.0 min each on 16 vCPUs (Intel Xeon).", "r²SCAN single point with band energies (57 atoms, 49 k-points, bands at 20 k-points, spin-polarised, cell with vacuum): 9.4 min on 16 vCPUs (Intel Xeon).", "r²SCAN single point with band energies (114 atoms, 28 k-points, bands at 17 k-points, spin-polarised, cell with vacuum): 21 min on 32 vCPUs (Intel Xeon).", "Together these used 89 vCPU-hours and 20 s of an H100.", "These runs were for 6 cuts of its faces together."]}}